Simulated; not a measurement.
{"formula": "Cs3Sb2I9", "space_group": "P-3m1", "property": "the gap and the moments in a hybrid functional", "method": {"name": "a hybrid functional, starting from the crystal as relaxed in r²SCAN+rVV10", "program": "dft", "settings": {"hybrid": "r2SCAN0"}, "run_in": "r²SCAN0", "as_run": ["The DFT code calculated the crystal as relaxed in r²SCAN+rVV10, with no atom moved, in r²SCAN0, which has 25% exact exchange at every range, with the rest of exchange and correlation from r²SCAN."], "in_general": "Bands and any moments are made self-consistent in the hybrid from the ground state's magnetic order, with atoms held and without spin–orbit coupling. The less a crystal screens, the more exact exchange it needs. In our tests against 125 nonmagnetic solids' measured gaps, HSE06 was mostly nearer where PBE0 gave under 5 eV, which averaged 0.5 too wide. PBE0 was nearer above. Beyond 6.5 eV both fell short. The DFT code gives the levels and the moments, and our own scripts find the band edges among them.", "caveats": ["Spin–orbit coupling, which is left out, may narrow this gap. In our tests on 207 iodides, pooled over methods from PBE and r²SCAN to hybrids and G₀W₀, it took 0.2 eV off the gap in the median, and up to 0.5."]}, "notes": ["The DFT code calculated the crystal as relaxed in r²SCAN+rVV10, with no atom moved, in r²SCAN0, which has 25% exact exchange at every range, with the rest of exchange and correlation from r²SCAN."], "values": {"band_gap_by_r²SCAN0_in_eV": 2.53}, "structure": {"cell": {"a": 8.39, "c": 10.364}, "sites": [["Cs", "1a", 0, 0, 0], ["Cs", "2d", "1/3", "2/3", 0.3294], ["Sb", "2d", "1/3", "2/3", 0.8105], ["I", "3e", 0.5, 0, 0], ["I", "6i", 0.1656, 0.8344, 0.6614]], "relaxed_in": "r²SCAN+rVV10", "starting_structure": "a measured one from the Crystallography Open Database"}, "notes_on_the_results": {"notes": ["Band gap (r²SCAN0): 2.53 eV, indirect, from a point near k = (0.13, 0.07, 0) to Γ. At their nearest, the two edges' k-points lie 0.15 Å⁻¹ apart. The least direct gap is 2.56 eV, at Γ. Spin–orbit coupling, which is left out, may narrow this gap. In our tests on 207 iodides, pooled over methods from PBE and r²SCAN to hybrids and G₀W₀, it took 0.2 eV off the gap in the median, and up to 0.5. r²SCAN+rVV10's own gap is 1.53 eV, and its least direct gap is 1.57 eV. Here k is in the reciprocal axes of the conventional cell."]}, "run_times": {"this_calculation": ["r²SCAN0 single point with band energies (14 atoms, 18 k-points, bands at 3 k-points): 38 s on 16 vCPUs (AMD EPYC)."]}}